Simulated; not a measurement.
{"formula": "C12H9BrCl3NO", "space_group": "P-1", "property": "refractive index and optical absorption", "method": {"name": "r²SCAN+rVV10 by independent particles, moved to HSE06's gap, without excitons, local fields, phonons or spin–orbit coupling", "program": "dft", "known_error": "In our tests on three crystals of molecules or rare-gas atoms the refractive index was 6 to 9% too high, partly because their relaxed cells are denser than the measured ones."}, "notes": ["Local fields, which are strong in a molecule or a molecular ion, would lower the index most along its bonds, and can halve the birefringence, though they hardly changed a carbonate's.", "The onsets rest on HSE06's gap, which is too narrow in such crystals, and leave out excitons, which lower a real edge and so take back much of that error, or reverse it. In our two tests, that gap lay 0.3 and 0.4 eV above the measured edge of absorption.", "Coordinates of k are in the reciprocal axes of the conventional cell.", "The remaining notes are on the crystal's structure and ground state.", "In a crystal of molecules, the gap in r²SCAN+rVV10 was typically 35 to 45% narrower than by G₀W₀ in our tests."], "values": {"refractive_index_at_long_wavelengths": 1.8, "electronic_permittivity": 3.23, "refractive_index_at_589_nm": 1.84, "refractive_index_at_589_nm_by_polarisation": {"at 19° from a": 1.72, "at 34° from b": 1.82, "at 37° from c": 1.98}, "birefringence_at_long_wavelengths": 0.233, "birefringence_at_589_nm": 0.261, "abbe_number": 22, "onset_of_direct_absorption_at_1_per_μm_eV": 4.41, "onset_above_band_gap_eV": 0.03, "onset_of_direct_absorption_at_10_per_μm_eV": 4.68, "direct_absorption_at_589_nm_per_μm": 0, "efficiency_of_an_ideal_solar_cell_0.5_μm_thick_by_direct_absorption_percent": 0.0}, "structure": {"cell": {"a": 6.91, "b": 9.262, "c": 11.02, "alpha": 83.46, "beta": 78.85, "gamma": 76.89}, "sites": [["C", "2i", 0.041, 0.101, 0.2206], ["C", "2i", 0.0558, 0.2155, 0.1274], ["C", "2i", 0.0744, 0.7538, 0.9582], ["C", "2i", 0.104, 0.9838, 0.7739], ["C", "2i", 0.1452, 0.6618, 0.4837], ["C", "2i", 0.1472, 0.5814, 0.5985], ["C", "2i", 0.2171, 0.8397, 0.9509], ["C", "2i", 0.2324, 0.9552, 0.8602], ["C", "2i", 0.2443, 0.5934, 0.3759], ["C", "2i", 0.2457, 0.4335, 0.604], ["C", "2i", 0.3429, 0.4459, 0.3836], ["C", "2i", 0.3457, 0.3621, 0.4974], ["H", "2i", 0.027, 0.1595, 0.4456], ["H", "2i", 0.0648, 0.6637, 0.0294], ["H", "2i", 0.074, 0.6326, 0.6836], ["H", "2i", 0.1158, 0.0729, 0.7018], ["H", "2i", 0.1695, 0.2811, 0.1215], ["H", "2i", 0.1846, 0.97, 0.351], ["H", "2i", 0.2429, 0.6553, 0.2865], ["H", "2i", 0.2937, 0.111, 0.2866], ["H", "2i", 0.3439, 0.0218, 0.8563], ["O", "2i", 0.0502, 0.805, 0.4723], ["N", "2i", 0.1616, 0.0767, 0.3135], ["Br", "2i", 0.4016, 0.7933, 0.0647], ["Cl", "2i", 0.2397, 0.3378, 0.7481], ["Cl", "2i", 0.4641, 0.365, 0.248], ["Cl", "2i", 0.4667, 0.1781, 0.5055]], "relaxed_in": "r²SCAN+rVV10", "starting_structure": "a measured one from the Crystallography Open Database"}, "ground_state": {"method": "r²SCAN+rVV10", "program": "dft", "energy_above_hull_meV_per_atom": 266, "magnetic_order": "none"}, "notes_on_the_results": {"notes": ["Every transition is moved up by 0.79 eV, which makes the least direct gap 4.39 eV, as in HSE06. That is also its band gap, to within 0.02 eV.", "The transition across r²SCAN+rVV10's least direct gap, at the zone-boundary point k = (0, 0.5, 0.5), is weak: its Kane energy 2|p|²/m is 0.14 eV, as a mean over polarisations. The first transition at that point whose mean Kane energy is 1 eV or more lies 0.48 eV higher.", "Some polarisation reaches 1 per μm at 4.39 eV, and at 4.64 eV all of them do, a spread of 0.24 eV. The first polarisation lies at 36° from c and the last at 45° from a, 87° apart. In between, the strongest absorption falls back to 0.51 per μm, at 4.58 eV.", "Up to 11 eV, the mean ε₂, smoothed by 0.1 eV, has peaks of 6.5 at 5.5 eV, 3.4 at 6.0 eV and 2.1 at 9.5 eV."]}, "run_times": {"this_property": ["HSE06 single point with band energies (54 atoms, 12 k-points, bands at 7 k-points): 27 s on 32 vCPUs (Intel Xeon).", "r²SCAN+rVV10 single point with independent-particle optics (54 atoms, 24 k-points, 245 bands, k·p interpolation between the k-points): 39 s on 16 vCPUs (Intel Xeon).", "r²SCAN+rVV10 single point with independent-particle optics (54 atoms, 24 k-points, 1 k-point for the optics, 88 empty bands): 95 s on 16 vCPUs (Intel Xeon).", "Together these used 50 vCPU-minutes."]}}